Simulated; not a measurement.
{"formula": "Pt3Si", "space_group": "C2/m", "property": "electron–phonon coupling and superconductivity", "method": {"name": "Harmonic phonons and their coupling to the electrons by linear response in r²SCAN, without spin–orbit coupling, and then the isotropic Eliashberg equations, with an assumed μ* of 0.13, the conventional value (arXiv:cond-mat/9604124), which we take at the phonons' root mean square energy", "program": "dft", "known_error": "In our tests on 39 superconductors it gave 0.3 to 5.5 times the measured transition temperature, and typically 1.3 times, on 20 its λ was typically 1.5 times the value inferred from experiment, and a few metals that hardly superconduct, or don't, got transitions of up to 12 K."}, "notes": ["The mesh of phonons stands for a supercell 11 Å wide. The electrons' smearing of 0.4 eV, with which the phonons were calculated, can hide a weak charge-density wave. For the sums over the Fermi surface, the phonons and their coupling were interpolated onto a much denser mesh.", "Spin–orbit coupling is left out, which may matter with Pt.", "A transition temperature of zero means that none was found down to 0.1 K."], "caution": "Some of these results are doubtful; see the notes after them.", "values": {"electron_phonon_coupling_lambda": 0.13, "lambda_by_the_element_that_moves": {"Pt": 0.12, "Si": 0.01}, "three_lowest_branches_share_of_lambda_percent": 23, "most_strongly_coupled_share_of_the_zone_that_gives_half_of_lambda_percent": 26, "superconducting_temperature_K": 0.0, "superconducting_temperature_at_other_mu_star_K": {"0.10": 0, "0.16": 0}, "superconducting_temperature_anisotropic_K": 0.0, "sommerfeld_coefficient_with_phonon_enhancement_mJ_per_K2_per_mol_of_formula_units": 1.6, "states_of_both_spins_at_fermi_level_per_eV_per_atom": 0.15, "plasma_energy_eV": 2.3, "root_mean_square_fermi_speed_1e6_m_per_s": 0.45, "coupling_weighted_logarithmic_mean_phonon_energy_meV": 11, "coupling_weighted_root_mean_square_phonon_energy_meV": 16, "lambda_times_mean_square_phonon_energy_meV2": 31, "phonon_energy_below_which_half_of_lambda_lies_meV": 11, "highest_phonon_energy_meV": 51}, "structure": {"cell": {"a": 7.685, "b": 7.859, "c": 5.39, "beta": 132.98}, "sites": [["Pt", "4g", 0, 0.1827, 0], ["Pt", "4h", 0, 0.2741, 0.5], ["Pt", "4i", 0.2848, 0, 0.6418], ["Si", "4i", 0.2879, 0, 0.0794]], "relaxed_in": "r²SCAN", "starting_structure": "a calculated one from the Materials Project"}, "ground_state": {"method": "r²SCAN", "program": "dft", "energy_above_hull_meV_per_atom": 72, "magnetic_order": "none"}, "notes_on_the_results": {"notes": ["The density of states is averaged over much less than 0.1 eV, and a mean over that range differs from it.", "With an eighth of the points on the mesh for the Fermi surface, λ comes out 2% lower. The full mesh's density of states is within 3% of the converged one. The phonons' own mesh wasn't refined. At q = (0, 0, 0.5), q = (0.5, 0.5, −0.5) and q = (1, 0, −0.5) in the reciprocal axes of the cell that is given, where a distortion would double the primitive cell, the phonons are merely interpolated, so an instability there could be missed."]}, "run_times": {"this_property": ["r²SCAN single point (8 atoms, 75 k-points): 7 s on 4 vCPUs (AMD EPYC).", "r²SCAN single point (8 atoms, 9×9×9 k-mesh): 11 s on 16 vCPUs (AMD EPYC).", "r²SCAN relaxation (8 atoms, 7×7×7 k-mesh, 3 steps): 6 s on 16 vCPUs (AMD EPYC).", "r²SCAN DFPT electron–phonon coupling with its ground state, Boltzmann resistivity and Eliashberg equations (8 atoms, 324 k-points, 12-point q-mesh, 6,144-point fine k- and q-mesh): 35 min on 60 vCPUs (Intel Xeon).", "Together these used 35 vCPU-hours."]}}